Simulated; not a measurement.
{"formula": "Y2HfPt3Si4", "space_group": "P-4m2", "property": "optical response and colour of a metal", "method": {"name": "r²SCAN", "program": "dft", "known_error": "In our tests on 21 metals, its reflectance near 633 nm missed the measured one by 4 percentage points in the median, but by 19 to 28 in copper, TiN and AuAl₂, and in an earlier test by 38 in VN."}, "notes": ["The spectrum is that of independent particles, without local fields or spin–orbit coupling. The free electrons' damping isn't calculated, but taken as 0.1 eV. The transitions between bands are smeared by 0.1 eV, and their lifetimes, which would smooth peaks and dips, are left out.", "A reflectance is a flat surface's at normal incidence, and the colour is that of its mirror reflection in daylight. They and ε are means over polarisations. The film is free-standing and has that mean ε, and the sunlight is AM1.5G. The sphere is far smaller than the wavelength, and a value for a range is a mean over photon energy. The dip is the lowest clear local minimum from 390 to 750 nm, and its place is only rough.", "The lowest plasmon is taken as the first energy at which ε₁ rises through zero with an ε₂ under 2, or under 5 if that zero is sharp. The strongest peak of energy loss can lie far higher. Over 8 eV ε₁ often grazes zero, so the plasmon can be many eV wide, and another zero could have counted. Its energy hasn't been tested against measurement."], "values": {"unscreened_plasma_energy_of_free_electrons_eV": 3.37, "least_unscreened_plasma_energy_over_polarisations_eV": 1.44, "polarisation_of_plasmon_and_onset": "across c", "lowest_plasmon_eV": 17.73, "interband_onset_eV": null, "reflectance_percent": {"450 nm": 46, "550 nm": 52, "633 nm": 49, "650 nm": 49}, "permittivity_at_633_nm": {"ε1": 4.3, "ε2": 19}, "dip_in_reflectance": {"wavelength_nm": 650, "reflectance_percent": 49}, "interband_ε2": {"0.5 eV": 38, "0.75 eV": 30, "1 eV": 27, "1.25 eV": 21, "1.5 eV": 24, "2 eV": 19, "3 eV": 12, "5 eV": 8.2}, "colour_CIELAB": {"L*": 76, "a*": 0, "b*": 5, "C*": 5}, "sunlight_absorbed_by_an_opaque_piece_percent": 47, "daylight_through_a_10_nm_film_percent": 26, "width_of_hyperbolic_range_eV": 0.0, "absorption_of_a_small_sphere_in_water_um2_per_um3": {"400 to 700 nm": 16, "700 to 1350 nm": 6.0}, "mean_interband_ε2_from_800_to_2500_nm": 27}, "structure": {"cell": {"a": 4.137, "c": 10.549}, "sites": [["Y", "2g", 0, 0.5, 0.2627], ["Hf", "1a", 0, 0, 0], ["Pt", "1b", 0.5, 0.5, 0], ["Pt", "2g", 0, 0.5, 0.618], ["Si", "1c", 0.5, 0.5, 0.5], ["Si", "1d", 0, 0, 0.5], ["Si", "2g", 0, 0.5, 0.8461]], "relaxed_in": "r²SCAN", "starting_structure": "a calculated one from the Alexandria database"}, "ground_state": {"method": "r²SCAN", "program": "dft", "energy_above_hull_meV_per_atom": 81, "magnetic_order": "none"}, "notes_on_the_results": {"notes": ["The free electrons' plasma energy is 3.37 eV (4.0 across c and 1.4 along c). The plasmon is given for light polarised across c, where the crystal conducts best. That polarisation's ε₁ first rises through zero at 1.23 eV, but with an ε₂ of 18 that is too damped to count as a plasmon. The lowest zero that is sharp, or has little loss, is the plasmon at 17.73 eV.", "For light polarised across c, the ε₂ of the transitions between bands is already over 1 at 0.3 eV, the lowest energy that is looked at, so no onset is given. A clear window, in which it stays under 1 just above the plasmon, is looked for only where the plasmon lies under 5 eV.", "At 633 nm, by axis, ε is 5.1 + 15i across c and 2.6 + 26i along c. Depending on the polarisation, it reflects 45% across c and 57% along c, a contrast of 12 points.", "The absorption of a small sphere of it in water has no strong, clear peak between 0.5 and 5 eV, but rises to 50 μm² per μm³ by 5 eV. The sphere's plasmon needs ε₁ near −3.5 and a small ε₂.", "From 4.68 eV to 6.13 eV, ε₁ is negative for one polarisation and positive for another, and that is the widest of several such stretches. But to count as hyperbolic it has to be larger in size than ε₂ in both, and no such range is 0.05 eV wide. Within that stretch it comes nearest at 5.56 eV, where ε is 2.1 + 7.0i across c and −2.9 + 7.4i along c."]}, "run_times": {"this_property": ["r²SCAN single point with independent-particle optics (10 atoms, 324 k-points, 162-point k-mesh for the optics, 144 bands, k·p interpolation between the k-points): 76 s on 4 vCPUs (AMD EPYC)."]}}